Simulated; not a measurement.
{"formula": "La3Al", "space_group": "Pm-3m", "property": "optical response and colour of a metal", "method": {"name": "r²SCAN", "program": "dft", "known_error": "In our tests on 21 metals, its reflectance near 633 nm missed the measured one by 4 percentage points in the median, but by 19 to 28 in copper, TiN and AuAl₂, and in an earlier test by 38 in VN."}, "notes": ["The spectrum is that of independent particles, without local fields or spin–orbit coupling. The free electrons' damping isn't calculated, but taken as 0.1 eV. The transitions between bands are smeared by 0.1 eV, and their lifetimes, which would smooth peaks and dips, are left out.", "A reflectance is a flat surface's at normal incidence, and the colour is that of its mirror reflection in daylight. They and ε are means over polarisations. The film is free-standing and has that mean ε, and the sunlight is AM1.5G. The sphere is far smaller than the wavelength, and a value for a range is a mean over photon energy.", "r²SCAN misplaces the f levels of La, so the transitions from or to them are unreliable.", "The lowest plasmon is taken as the first energy at which ε₁ rises through zero with an ε₂ under 2, or under 5 if that zero is sharp. The strongest peak of energy loss can lie far higher. Over 8 eV ε₁ often grazes zero, so the plasmon can be many eV wide, and another zero could have counted. Its energy hasn't been tested against measurement.", "The remaining notes are on the crystal's structure and ground state.", "A real form can lie above another if it is made at high pressure or temperature. DFT can also misrank two forms, as r²SCAN puts rutile above anatase, and hcp Co above bcc."], "caution": "The crystal's structure or ground state is in some doubt; see the notes after the results.", "structure": {"cell": {"a": 4.985}, "sites": [["La", "3c", 0, 0.5, 0.5], ["Al", "1a", 0, 0, 0]], "relaxed_in": "r²SCAN", "starting_structure": "a calculated one from the Materials Project"}, "values": {"unscreened_plasma_energy_of_free_electrons_eV": 4.1, "lowest_plasmon_eV": 10.37, "interband_onset_eV": null, "reflectance_percent": {"450 nm": 68, "550 nm": 70, "633 nm": 71, "650 nm": 70}, "permittivity_at_633_nm": {"ε1": -16, "ε2": 31}, "interband_ε2": {"0.5 eV": 50, "0.75 eV": 39, "1 eV": 46, "1.25 eV": 43, "1.5 eV": 33, "2 eV": 29, "3 eV": 8.7, "5 eV": 6.3}, "plasmonic_quality_−ε1/ε2_at_633_nm": 0.51, "colour_CIELAB": {"L*": 87, "a*": 0, "b*": 2, "C*": 2}, "sunlight_absorbed_by_an_opaque_piece_percent": 33, "daylight_through_a_10_nm_film_percent": 18, "absorption_of_a_small_sphere_in_water_um2_per_um3": {"400 to 700 nm": 14, "700 to 1350 nm": 3.6}, "mean_interband_ε2_from_800_to_2500_nm": 42}, "ground_state": {"method": "r²SCAN", "program": "dft", "energy_above_hull_meV_per_atom": 39, "magnetic_order": "none"}, "notes_on_the_results": {"notes": ["The mean ε₁ first rises through zero at 0.80 eV, but with an ε₂ of 42 that is too damped to count as a plasmon. The lowest zero that is sharp, or has little loss, is the plasmon at 10.37 eV.", "Up to 8 eV, the mean ε₂ of the transitions between bands has a local peak of 8.0 at 4.1 eV. It is already over 1 at 0.3 eV, the lowest energy that is looked at, so no onset is given. A clear window, in which it stays under 1 just above the plasmon, is looked for only where the plasmon lies under 5 eV.", "Between 0.5 and 5 eV, a small sphere of it in water absorbs with its most prominent peak at 3.76 eV, where its cross-section for each volume is 68 μm² per μm³ and ε is −3.2 + 5.9i. By 5 eV that cross-section has risen further, to 82. The sphere's plasmon needs ε₁ near −3.5 and a small ε₂.", "The remaining notes are on the crystal's structure and ground state.", "The crystal lies 39 meV per atom above another structure of this formula, one from the Materials Project in space group P6_3/mmc."]}, "run_times": {"this_property": ["r²SCAN single point with independent-particle optics (4 atoms, 500 k-points, 70 empty bands): 81 s on 4 vCPUs (AMD EPYC)."]}}